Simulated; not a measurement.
{"formula": "MgTi11O20", "space_group": "Pm", "property": "refractive index and optical absorption", "method": {"name": "r²SCAN+U by independent particles, moved to HSE06's gap, without excitons, local fields, phonons or spin–orbit coupling", "program": "dft", "known_error": "We have no test on magnets, and in our tests on 54 other crystals with direct gaps over 1.2 eV, it missed the refractive index measured below the gap by 3% on average."}, "notes": ["HSE06 can hold up moments and open a false gap in a compound that is really a metal, as many with one d electron or a mixed valence are.", "The onsets share the error of HSE06's gap. In our tests on seven magnetic oxides of Ti or V, HSE06's gap was 0.9 to 2.2 eV wider than the measured one.", "Coordinates of k are in the reciprocal axes of the conventional cell.", "The remaining notes are on the crystal's structure and ground state.", "r²SCAN+U can choose the wrong magnetic order, or give one to a crystal that really has none.", "A U can give moments to a compound with one d electron that really has none, as it does the metal SrVO₃, and VO₂, whose ions really pair.", "With a U, an order of the d orbitals can distort a crystal far more than it really does."], "caution": "Some of these results are doubtful; see the notes after them.", "structure": {"cell": {"a": 7.536, "b": 10.024, "c": 10.569, "beta": 109.93}, "sites": [["Mg", "1a", 0, 0, 0], ["Mg", "1b", 0.3117, 0.5, 0.541], ["Ti", "1a", 0.0039, 0, 0.5018], ["Ti", "1a", 0.4892, 0, 0.2444], ["Ti", "1a", 0.5077, 0, 0.7462], ["Ti", "1b", 0.3003, 0.5, 0.0379], ["Ti", "1b", 0.8022, 0.5, 0.7887], ["Ti", "1b", 0.8043, 0.5, 0.2861], ["Ti", "2c", 0.3314, 0.1858, 0.9943], ["Ti", "2c", 0.336, 0.191, 0.498], ["Ti", "2c", 0.4678, 0.3127, 0.7947], ["Ti", "2c", 0.4693, 0.3122, 0.292], ["Ti", "2c", 0.8328, 0.1843, 0.2458], ["Ti", "2c", 0.8401, 0.1864, 0.7453], ["Ti", "2c", 0.9672, 0.3098, 0.0436], ["Ti", "2c", 0.974, 0.3182, 0.5406], ["O", "1a", 0.284, 0, 0.0653], ["O", "1a", 0.2971, 0, 0.5592], ["O", "1a", 0.7865, 0, 0.3205], ["O", "1a", 0.7949, 0, 0.8088], ["O", "1b", 0.0107, 0.5, 0.9739], ["O", "1b", 0.0187, 0.5, 0.4655], ["O", "1b", 0.5101, 0.5, 0.2254], ["O", "1b", 0.5195, 0.5, 0.7303], ["O", "2c", 0.0543, 0.1908, 0.9077], ["O", "2c", 0.0652, 0.1822, 0.4177], ["O", "2c", 0.2411, 0.3239, 0.1325], ["O", "2c", 0.2604, 0.315, 0.6295], ["O", "2c", 0.3794, 0.3707, 0.926], ["O", "2c", 0.3852, 0.3615, 0.4294], ["O", "2c", 0.421, 0.1347, 0.3588], ["O", "2c", 0.4326, 0.134, 0.8521], ["O", "2c", 0.5472, 0.1826, 0.1623], ["O", "2c", 0.5644, 0.1817, 0.6573], ["O", "2c", 0.7392, 0.3196, 0.3713], ["O", "2c", 0.7446, 0.3171, 0.8759], ["O", "2c", 0.8737, 0.3694, 0.1727], ["O", "2c", 0.8763, 0.3638, 0.6799], ["O", "2c", 0.926, 0.1405, 0.1065], ["O", "2c", 0.9311, 0.1316, 0.6148]], "relaxed_in": "r²SCAN+U (U = 1.4 eV on Ti)", "starting_structure": "a calculated one from the Materials Project"}, "values": {"refractive_index_at_long_wavelengths": 2.4, "electronic_permittivity": 5.74, "refractive_index_at_589_nm": 1.98, "refractive_index_at_589_nm_by_polarisation": {"at 52° from a": 1.78, "along b": 1.98, "at 32° from c": 2.18}, "birefringence_at_long_wavelengths": 0.154, "birefringence_at_589_nm": 0.405, "abbe_number": null, "onset_of_direct_absorption_at_1_per_μm_eV": 1.39, "onset_above_band_gap_eV": 0.15, "onset_of_direct_absorption_at_10_per_μm_eV": 1.54, "direct_absorption_at_589_nm_per_μm": 13, "efficiency_of_an_ideal_solar_cell_0.5_μm_thick_by_direct_absorption_percent": 29.0}, "ground_state": {"method": "r²SCAN+U", "program": "dft", "energy_above_hull_meV_per_atom": 1, "magnetic_order": "ferrimagnetic", "kind_of_order_is_decided_in_this_method": false}, "notes_on_the_results": {"notes": ["Every transition is moved up by 0.72 eV, which makes the least direct gap 1.31 eV, as in HSE06. The band gap in HSE06 is 1.25 eV, and without phonons nothing is absorbed between the two. The calculated cell is nearly 4 copies of a smaller one, whose bands it folds together, so the least direct gap here may be an indirect gap of that smaller cell.", "The transition across r²SCAN+U's least direct gap, at the zone-boundary point k = (0, 0.5, 0.5) in this cell's folded zone, is forbidden or nearly so: its Kane energy 2|p|²/m is under 0.01 eV. No transition at that point up to 3.0 eV higher has a mean Kane energy of 1 eV.", "The polarisations' onsets lie close together: their spread, from where one reaches 1 per μm to where all do, is 0.07 eV.", "Up to 8 eV, the mean ε₂, smoothed by 0.1 eV, has peaks of 5.0 at 1.7 eV and 5.2 at 5.9 eV.", "Light of 589 nm lies above the direct gap, so the index there is the real part of a complex one, which we haven't tested and which can change fast with the wavelength. The mean index doesn't rise from 656 nm to 486, where it is 1.98 and 1.76, so it has no Abbe number.", "Sunlight (AM1.5G) offers 37.8 mA/cm² above the band gap of 1.25 eV, of which a film 500 nm thick on a mirror, with no reflection at its front, absorbs 33.2 by direct transitions. With only the radiative loss of a perfect absorber with that gap, a film's efficiency would be 29.0%. That is as uncertain as the absorption near the edge.", "The shift exceeds the gap that it corrects, so the strength of the absorption near the edge is uncertain. Where that absorption is strong, the index is uncertain too, even at long wavelengths. In a magnet one shift for all transitions is crude, and those within an ion's own shell, which colour many such crystals, are missing.", "The remaining notes are on the crystal's structure and ground state.", "The crystal's relaxation began in space group P2_1/m with 64 atoms in the primitive cell, and didn't keep that symmetry.", "The magnetic order is undecided, since the runs disagree on how the lowest states rank.", "Against the structure on which the magnetic orders were first compared, the lowest one's relaxation shifts atoms by up to 0.15 Å."]}, "run_times": {"this_property": ["HSE06 single point with band energies (64 atoms, 6 k-points, bands at 8 k-points, spin-polarised): 2.7 min on 32 vCPUs (AMD EPYC).", "r²SCAN+U single point with independent-particle optics (64 atoms, 48 k-points, 543 bands, k·p interpolation between the k-points, spin-polarised): 6.3 min on 16 vCPUs (AMD EPYC).", "r²SCAN+U single point with independent-particle optics (64 atoms, 48 k-points, 1 k-point for the optics, 189 empty bands, spin-polarised): 14 min on 16 vCPUs (AMD EPYC).", "Together these used 6.8 vCPU-hours."]}}